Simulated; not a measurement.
{"material": "amorphous SiO₂/largely crystalline HfO₂ with an oxide layer of 50% Ba and 50% Rb", "family": "dipole layers between amorphous silica and largely crystalline hafnia", "design": {"dopant": "Ba", "codopant": "Rb", "share": 50}, "added_cations_1e14_per_cm2": {"Ba": 3.63, "Rb": 3.63}, "method": "Learned potentials made this structure. NEP89 quenched the two films, and PET-MAD relaxed them, and then, with every mass set to 25 u, melted the middle of the stack at 5000 K, held it at 3200 K for 4.5 ps, cooled it to 1400 K in 9 ps and then to 100 K, and relaxed it. r²SCAN at 500 eV (PAW, Γ point, dipole correction) then relaxed it for up to 12 steps, towards 0.12 eV/Å. Atoms tagged 0 stayed where the potentials put them, and those tagged 2 moved as one body. The undoped stacks' and crystalline oxides' values were calculated beforehand in the DFT code, with the same PAW files. A threshold shift is the vacuum step of a blank, which is the same stack with a layer of HfO₂, less this stack's.", "check_against_measurements": "This method missed its check: for six elements, differences between mean shifts were 0.32 V off, where 0.25 was allowed and predicting no change gives 0.44. That supports a large change's direction, and not its size. The other quantities are unchecked. No measured shift was compared for Ba. No measured shift was compared for Rb.", "limits": "There is no silicon channel, gate metal or fixed charge, and the layer was put at the interface by hand. The potentials have no explicit long-range electrostatics. PET-MAD's energies favour large dipoles more than r²SCAN's do, so it probably exaggerates differences between layers. The slab's free faces can set its gap. The melt's height is fixed by an assumed volume for each oxide, which the added thickness mostly repeats.", "note": "This is one small glass. Its step scatters from glass to glass by 0.6 to 1.2 V, depending on the layer, so only the mean of many is a prediction. A state's shares are as the DFT code divides it among the atoms, and another division would give other shares.", "zero_of_the_shifts": "The blank only adds HfO₂ to HfO₂, which should shift nothing, yet its vacuum step lies 0.26 ± 0.05 V from that of the stack with no layer, for an unknown cause. So the zero of these shifts is unsure by about that much, and those from the blank were mostly more negative than the measured ones.", "threshold_shift_of_all_cells_V": {"mean": -1.64, "standard_error": 0.106, "cells": 126, "mean_from_the_stack_with_no_layer": -1.378}, "r2SCAN": {"vacuum_step_hafnia_less_silica_eV": 0.893, "slab_gap_eV": 2.927, "highest_filled_state_shares": {"O": 0.92, "Si": 0.0, "Hf": 0.04, "Ba": 0.03, "Rb": 0.01}, "lowest_empty_state_shares": {"O": 0.58, "Si": 0.16, "Hf": 0.0, "Ba": 0.14, "Rb": 0.11}, "threshold_shift_V": -2.275, "largest_force_left_eV_per_angstrom": 0.279, "dopants": {"Ba": {"effective_coordination_number": 4.18, "oxygen_bond_angstrom": 2.571, "share_of_its_oxygens_on_Si": 0.5, "share_of_its_oxygens_on_Hf": 0.64}, "Rb": {"effective_coordination_number": 5.46, "oxygen_bond_angstrom": 2.928, "share_of_its_oxygens_on_Si": 0.65, "share_of_its_oxygens_on_Hf": 0.45}}, "Si_O_Si_bridges": 44, "oxygens_on_one_Si": 8, "O_O_bonds": 0}, "structure_from_the_learned_potentials": {"cell_angstrom": [10.5, 10.5, 29.0], "elements": "O O O O O O O O Si O Si O O O Si O Si O O Si O Si O O Si Si Si O O O Si O O O Si O Si O O O Si O O O O O O O O Si Si Si Si O Si O O O O Si O O Si O Si O Si O O O Si Si Hf O O Hf Hf O O O O Hf O O O O O Hf O Hf O O O O Hf O O Hf O Hf O Hf O O O O O O Hf O O O O Hf Hf Hf O Hf O O Hf O O O Hf O Hf O O O Hf Hf O O Hf O Hf O O O Hf O Hf O Ba Ba Rb Ba Rb O O O Ba O Rb O Rb O", "tags": "00101010110110110010100000011110010101010110100010100010111100111010101121212222121221211112112121121212221122221211212211212212212211211112121111111111111111", "positions_angstrom": [[5.346, 7.885, 5.385], [6.791, 5.822, 5.786], [7.034, 10.075, 10.279], [0.037, 2.566, 6.601], [6.562, 4.69, 12.7], [3.437, 4.273, 8.02], [8.971, 5.521, 12.048], [1.665, 0.792, 5.633], [3.814, 9.269, 10.864], [6.276, 1.847, 9.687], [1.586, 2.216, 6.395], [7.461, 4.694, 10.054], [10.239, 8.971, 10.967], [2.336, 8.826, 7.132], [7.464, 0.848, 9.382], [1.734, 3.277, 9.913], [7.77, 0.373, 6.234], [4.191, 5.452, 5.762], [8.424, 2.924, 11.912], [1.474, 7.513, 7.608], [8.921, 0.284, 12.402], [8.383, 5.905, 6.055], [7.542, 0.557, 7.83], [5.347, 9.317, 7.582], [9.937, 8.491, 5.845], [5.214, 8.133, 8.696], [2.143, 9.734, 5.77], [0.692, 4.281, 11.998], [5.119, 8.831, 11.795], [3.892, 8.29, 9.573], [9.244, 9.156, 12.295], [5.153, 6.782, 7.781], [8.458, 3.424, 7.921], [2.642, 2.61, 12.544], [2.932, 2.97, 8.835], [4.018, 0.27, 10.388], [5.375, 6.476, 6.184], [7.786, 8.388, 12.07], [8.534, 5.994, 7.68], [2.34, 8.868, 11.453], [9.028, 3.075, 6.423], [9.873, 8.611, 13.64], [9.944, 5.083, 9.642], [8.937, 9.77, 5.935], [0.783, 6.684, 11.525], [9.098, 7.178, 5.309], [3.725, 9.862, 5.329], [1.899, 6.135, 6.828], [8.914, 1.301, 9.918], [8.52, 4.809, 8.791], [6.607, 8.756, 11.05], [2.922, 4.879, 6.589], [5.168, 9.394, 5.953], [10.449, 7.977, 7.3], [9.746, 2.622, 16.394], [0.84, 8.941, 5.066], [6.377, 7.747, 9.783], [0.352, 1.755, 11.592], [8.56, 2.719, 15.348], [1.508, 2.937, 11.523], [6.382, 10.398, 5.52], [2.355, 1.893, 7.782], [1.068, 8.069, 10.723], [4.114, 2.728, 9.878], [9.259, 1.601, 11.467], [8.192, 1.866, 5.726], [4.983, 1.61, 10.685], [2.261, 3.598, 5.798], [1.45, 7.53, 9.243], [8.988, 4.465, 5.571], [10.349, 5.378, 11.189], [7.752, 4.429, 11.705], [3.975, 2.484, 23.509], [1.566, 0.683, 20.278], [2.686, 4.237, 23.879], [5.687, 7.724, 18.395], [1.309, 4.236, 22.409], [0.187, 9.486, 22.112], [7.967, 5.979, 21.918], [7.962, 9.481, 21.918], [5.387, 1.638, 12.185], [3.972, 9.484, 23.509], [6.994, 5.891, 18.234], [5.44, 5.985, 22.111], [5.126, 7.734, 23.93], [6.801, 4.266, 20.262], [2.713, 9.484, 21.926], [5.642, 4.375, 18.349], [10.422, 7.739, 16.395], [0.29, 4.324, 18.571], [7.012, 9.6, 18.238], [7.931, 7.733, 23.87], [9.346, 4.179, 20.04], [1.63, 5.967, 18.229], [1.309, 7.737, 22.41], [9.369, 7.753, 19.953], [2.681, 0.734, 23.88], [3.008, 9.425, 19.73], [1.604, 7.734, 20.177], [3.977, 5.984, 23.507], [4.014, 0.942, 19.474], [6.56, 4.236, 22.404], [6.551, 2.472, 18.387], [10.372, 7.737, 23.934], [5.128, 4.235, 23.931], [2.683, 7.737, 23.882], [1.51, 2.487, 18.349], [1.56, 4.287, 20.278], [9.22, 9.484, 23.501], [2.717, 5.988, 21.925], [0.19, 2.486, 22.113], [5.436, 9.486, 22.114], [6.841, 0.714, 20.288], [9.222, 2.485, 23.502], [5.62, 0.596, 18.229], [0.359, 0.667, 18.501], [5.123, 0.735, 23.933], [2.779, 2.467, 19.888], [7.93, 0.737, 23.866], [10.37, 0.735, 23.93], [0.274, 7.714, 18.391], [9.366, 0.853, 19.904], [7.933, 4.238, 23.879], [6.855, 7.74, 20.176], [6.553, 0.736, 22.401], [7.964, 2.493, 21.918], [8.255, 9.536, 19.825], [0.192, 5.987, 22.118], [10.374, 4.234, 23.932], [4.412, 9.33, 18.177], [1.307, 0.736, 22.408], [9.222, 5.983, 23.504], [0.036, 1.157, 16.397], [4.423, 6.112, 18.219], [6.556, 7.736, 22.4], [3.993, 4.008, 19.493], [2.996, 6.052, 19.729], [4.114, 7.741, 20.066], [1.631, 9.524, 18.238], [2.715, 2.482, 21.927], [8.265, 5.98, 19.816], [5.437, 2.486, 22.113], [8.05, 2.5, 19.791], [9.608, 5.941, 18.242], [7.19, 5.704, 15.56], [8.509, 9.471, 15.971], [4.122, 9.099, 15.492], [0.359, 6.253, 14.668], [1.31, 0.424, 13.819], [5.512, 4.169, 16.387], [9.62, 9.534, 18.224], [0.224, 3.963, 16.357], [6.232, 2.368, 14.407], [6.243, 7.776, 16.426], [4.518, 5.299, 10.875], [5.297, 0.873, 16.342], [2.943, 3.064, 15.997], [9.341, 2.668, 18.027]]}, "structure_after_r2SCAN": {"cell_angstrom": [10.5, 10.5, 29.0], "elements": "O O O O O O O O Si O Si O O O Si O Si O O Si O Si O O Si Si Si O O O Si O O O Si O Si O O O Si O O O O O O O O Si Si Si Si O Si O O O O Si O O Si O Si O Si O O O Si Si Hf O O Hf Hf O O O O Hf O O O O O Hf O Hf O O O O Hf O O Hf O Hf O Hf O O O O O O Hf O O O O Hf Hf Hf O Hf O O Hf O O O Hf O Hf O O O Hf Hf O O Hf O Hf O O O Hf O Hf O Ba Ba Rb Ba Rb O O O Ba O Rb O Rb O", "tags": "00101010110110110010100000011110010101010110100010100010111100111010101121212222121221211112112121121212221122221211212211212212212211211112121111111111111111", "positions_angstrom": [[5.346, 7.885, 5.385], [6.791, 5.822, 5.786], [7.01, 10.057, 10.248], [0.037, 2.566, 6.601], [6.512, 4.811, 12.524], [3.437, 4.273, 8.02], [8.916, 5.576, 11.96], [1.665, 0.792, 5.633], [3.819, 9.28, 10.887], [6.245, 1.833, 9.701], [1.586, 2.216, 6.395], [7.404, 4.72, 9.962], [10.228, 9.003, 10.84], [2.336, 8.826, 7.132], [7.438, 0.85, 9.384], [1.704, 3.314, 9.848], [7.77, 0.373, 6.234], [4.191, 5.452, 5.762], [8.426, 2.992, 11.806], [1.474, 7.513, 7.608], [8.922, 0.302, 12.342], [8.383, 5.905, 6.055], [7.542, 0.557, 7.83], [5.347, 9.317, 7.582], [9.937, 8.491, 5.845], [5.214, 8.133, 8.696], [2.143, 9.734, 5.77], [0.67, 4.309, 11.958], [5.123, 8.8, 11.794], [3.894, 8.378, 9.546], [9.254, 9.178, 12.186], [5.153, 6.782, 7.781], [8.458, 3.424, 7.921], [2.705, 2.705, 12.38], [2.932, 2.97, 8.835], [4.009, 0.319, 10.563], [5.375, 6.476, 6.184], [7.799, 8.384, 12.012], [8.534, 5.994, 7.68], [2.34, 8.835, 11.442], [9.028, 3.075, 6.423], [9.908, 8.583, 13.484], [9.934, 5.078, 9.627], [8.937, 9.77, 5.935], [0.757, 6.713, 11.491], [9.098, 7.178, 5.309], [3.725, 9.862, 5.329], [1.899, 6.135, 6.828], [8.895, 1.301, 9.896], [8.52, 4.809, 8.791], [6.595, 8.744, 11.026], [2.922, 4.879, 6.589], [5.168, 9.394, 5.953], [10.449, 7.977, 7.3], [10.611, 2.941, 15.86], [0.84, 8.941, 5.066], [6.369, 7.73, 9.77], [0.356, 1.789, 11.534], [9.43, 2.645, 14.849], [1.487, 2.987, 11.459], [6.382, 10.398, 5.52], [2.355, 1.893, 7.782], [1.058, 8.082, 10.689], [4.104, 2.723, 9.868], [9.263, 1.641, 11.433], [8.192, 1.866, 5.726], [4.984, 1.68, 10.773], [2.261, 3.598, 5.798], [1.479, 7.52, 9.228], [8.988, 4.465, 5.571], [10.324, 5.407, 11.18], [7.716, 4.489, 11.582], [4.836, 3.074, 22.931], [2.421, 1.302, 19.726], [3.547, 4.827, 23.301], [6.502, 8.304, 17.873], [2.17, 4.826, 21.831], [1.048, 10.076, 21.534], [8.828, 6.569, 21.34], [8.822, 10.071, 21.34], [5.471, 1.834, 12.241], [4.833, 10.074, 22.931], [7.843, 6.52, 17.577], [6.301, 6.575, 21.533], [5.987, 8.324, 23.352], [7.682, 4.866, 19.646], [3.574, 10.074, 21.348], [6.506, 4.972, 17.737], [11.692, 8.57, 15.836], [1.165, 4.881, 17.959], [7.86, 10.199, 17.697], [8.792, 8.323, 23.292], [10.207, 4.77, 19.352], [2.496, 6.496, 17.622], [2.17, 8.327, 21.832], [10.234, 8.296, 19.362], [3.542, 1.324, 23.302], [3.871, 10.003, 19.242], [2.469, 8.299, 19.588], [4.838, 6.574, 22.929], [4.89, 1.515, 19.121], [7.422, 4.826, 21.826], [7.433, 3.053, 17.775], [11.233, 8.327, 23.356], [5.989, 4.825, 23.353], [3.544, 8.327, 23.304], [2.392, 3.085, 17.774], [2.415, 4.872, 19.69], [10.081, 10.074, 22.923], [3.578, 6.578, 21.347], [1.051, 3.076, 21.535], [6.297, 10.076, 21.536], [7.687, 1.317, 19.713], [10.083, 3.075, 22.924], [6.425, 1.189, 17.844], [1.221, 1.25, 18.023], [5.984, 1.326, 23.355], [3.649, 3.077, 19.326], [8.791, 1.327, 23.288], [11.231, 1.325, 23.352], [1.204, 8.329, 17.839], [10.216, 1.403, 19.427], [8.794, 4.828, 23.301], [7.724, 8.312, 19.601], [7.414, 1.326, 21.823], [8.825, 3.083, 21.34], [9.124, 10.095, 19.273], [1.054, 6.577, 21.54], [11.236, 4.824, 23.354], [5.286, 9.937, 17.777], [2.168, 1.326, 21.83], [10.083, 6.573, 22.926], [1.079, 1.609, 15.901], [5.268, 6.694, 17.63], [7.417, 8.326, 21.822], [4.883, 4.595, 18.927], [3.857, 6.592, 19.148], [4.971, 8.268, 19.525], [2.541, 10.138, 17.732], [3.576, 3.072, 21.349], [9.121, 6.568, 19.179], [6.298, 3.076, 21.535], [8.905, 3.06, 19.216], [10.498, 6.557, 17.515], [7.497, 6.559, 14.701], [9.233, 10.182, 15.547], [4.367, 9.715, 15.361], [0.945, 6.651, 14.604], [1.694, 0.35, 13.579], [6.257, 4.731, 15.804], [10.498, 10.108, 17.705], [0.942, 4.359, 15.766], [6.934, 2.708, 14.319], [6.841, 8.503, 15.854], [4.314, 5.237, 11.033], [5.765, 1.489, 16.058], [3.586, 3.259, 15.189], [10.223, 3.026, 17.483]]}, "run_times": ["melt and quench of 2 cells with the learned potential PET-MAD, 64 runs (158 atoms): 2,030 to 7,822 s each on 4 vCPUs (AMD EPYC, Intel Xeon).", "r²SCAN relaxation, 126 runs (158 atoms): 132 to 1,208 s each on 16 vCPUs (AMD EPYC, Intel Xeon).", "HSE06 single point, 4 runs (158 atoms): 403 to 913 s each on 16 vCPUs (AMD EPYC, Intel Xeon)."]}